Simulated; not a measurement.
{"material": "amorphous La₃₁Ti₃₀Ta₂₈W₁₁ oxide", "family": "optical oxide films and glasses", "design": {"base": "Ti", "second": "Ta", "second_percent": 28, "third": "W", "third_percent": 11, "fourth": "La", "fourth_percent": 31}, "nominal_atomic_percent": {"La": 10.02, "O": 67.69, "Ta": 9.05, "Ti": 9.69, "W": 3.55}, "method": "One cell of this glass, which learned potentials quenched from the melt and DFT then relaxed. One cell's values scatter about the glass's. Springs kept the hot anions from pairing. So fast a quench leaves more disorder than a real glass has, and the composition may really crystallise or unmix. VASP then calculated the cells in r²SCAN+rVV10 at one k-point, without spin. A cell counts as relaxed if no force is over 0.15 eV/Å. A learned potential proposes how the ions follow a strain or a field, and directions in which it slides are pinned. That can leave one cell's modulus a fifth too high. The moduli are Voigt's averages, an upper bound. Neighbours are counted within 1.32 times the cation's usual distance to its three nearest anions, and their means are over the cations. The mean bond length averages each kind of bond's median. The formation energy is from the elements' crystals and molecules, whose runs had their own cutoff and k-meshes, with no correction. The electrons' responses are plain r²SCAN's. The spectrum is of independent electrons on a finer mesh, with the empty bands raised by HSE06's shift. Tauc's line is fitted where α is 30,000 to 200,000 per cm, and no gap is given where it ends well below the cells' lowest transitions. The index is at 633 nm, from ε∞ in a finite field, with that spectrum's dispersion.", "check_against_measurements": {"summary": "Against measurements on dense films and bulk glasses of oxides and oxynitrides, this method's mean error, and its root-mean-square error in a change, were: density 1% low and 5% (45 cases); Young's modulus 18% low and 21% (29 cases); index 1% high and 3% (34 cases); dielectric constant κ 3% low and 37% (76 cases); Tauc gap 13% low and 23% (31 cases, and 1 with no value). Over amorphous materials of all sorts, they were 1% high and 2% for 50 bond lengths, and 1% high and 13% for 53 coordination numbers. No formation energy or thermal conductivity was compared.", "properties": {"density": {"bar": "met", "least_change_taken_as_resolved": "12%"}, "Young's modulus": {"bar": "missed, with an error in a change of 21% (23% among films), against a bar of 11% and 64% for predicting no change", "least_change_taken_as_resolved": "26%"}, "refractive index": {"bar": "missed, with an error in a change of 4.1% among films, against a bar of 3.5% and 19% for predicting no change", "least_change_taken_as_resolved": "7%"}, "dielectric constant κ": {"bar": "missed, with an error in a change of 37% (45% among films), against a bar of 15% and 90% for predicting no change", "least_change_taken_as_resolved": "57%"}, "Tauc gap": {"bar": "missed, with an error in a change of 23%, against a bar of 9% and 39% for predicting no change", "least_change_taken_as_resolved": "26%"}, "mean bond length": {"bar": "missed, with an error in a change of 2.7% among films, against a bar of 2% and 22% for predicting no change", "least_change_taken_as_resolved": "4%"}, "mean coordination number": {"bar": "missed, with an error in a change of 13% (15% among films), against a bar of 10% and 69% for predicting no change", "least_change_taken_as_resolved": "17%"}}}, "known_limit": "In the comparison with measurements, five of nine films with much La or Zr had a calculated κ of 1.6 to 1.8 times the measured one, though two of LaLuO₃ had a third too little. So a rise in κ that comes from adding either may not be real.", "atoms_in_the_cell": {"La": 11, "O": 69, "Ta": 9, "Ti": 9, "W": 4}, "density_g_per_cm3": 6.458, "youngs_modulus_gpa": 84.418, "mean_coordination": 6.242, "mean_bond_length_angstrom": 2.177, "formation_energy_ev_per_atom": -3.267, "static_dielectric_constant": 22.199, "refractive_index": 2.139, "tauc_gap_ev": 4.483, "bulk_modulus_gpa": 70.016, "shear_modulus_gpa": 32.492, "electronic_dielectric_constant": 4.387, "hse06_gap_between_levels_at_gamma_ev": 4.437, "failures": [], "structure_from_the_learned_potential": {"cubic_cell_side_angstrom": 11.467, "positions_angstrom": {"La": [[1.167, 6.543, 6.849], [6.738, 8.994, 9.524], [9.538, 3.436, 7.765], [3.489, 10.802, 9.146], [0.878, 7.04, 3.019], [3.937, 9.087, 1.487], [5.542, 0.44, 3.786], [9.438, 8.966, 0.916], [6.189, 4.686, 8.388], [10.301, 0.814, 5.143], [4.55, 3.348, 1.421]], "O": [[0.042, 2.577, 0.984], [4.849, 5.02, 3.042], [10.166, 7.413, 6.464], [9.97, 11.263, 9.004], [10.532, 11.244, 1.2], [9.209, 3.587, 2.76], [4.331, 8.516, 9.296], [9.975, 7.796, 3.221], [7.5, 7.806, 0.548], [1.491, 0.527, 2.173], [6.365, 1.427, 1.518], [4.031, 2.785, 10.576], [2.436, 4.22, 1.221], [0.057, 8.251, 8.474], [4.247, 3.317, 7.741], [0.547, 0.47, 10.841], [6.666, 2.948, 3.67], [4.698, 7.006, 0.372], [7.933, 8.319, 5.168], [1.37, 4.095, 10.225], [1.415, 8.386, 5.143], [8.463, 0.842, 3.416], [8.121, 5.583, 4.55], [10.482, 10.235, 6.373], [2.695, 2.608, 5.273], [10.138, 4.655, 0.111], [0.88, 10.686, 8.45], [6.275, 7.963, 7.279], [1.556, 11.445, 4.826], [8.745, 2.136, 0.589], [1.938, 6.847, 9.188], [9.91, 3.129, 5.414], [8.171, 3.968, 9.652], [9.017, 8.875, 8.444], [6.45, 6.594, 9.876], [3.209, 7.316, 2.942], [0.268, 4.84, 2.497], [6.016, 10.259, 2.047], [0.05, 9.265, 11.134], [3.753, 10.23, 3.742], [0.366, 2.385, 3.829], [2.055, 4.428, 7.441], [3.671, 1.707, 2.992], [7.387, 3.708, 6.434], [8.208, 5.961, 7.889], [5.947, 10.927, 8.22], [6.673, 2.14, 8.534], [11.146, 1.627, 7.262], [1.147, 9.316, 2.04], [2.434, 8.048, 11.242], [10.1, 7.152, 10.257], [7.976, 10.438, 11.332], [5.272, 10.59, 10.917], [2.591, 10.633, 0.087], [5.13, 4.976, 5.721], [6.095, 10.23, 5.466], [5.491, 1.377, 6.03], [2.136, 1.72, 8.86], [2.689, 5.582, 5.134], [3.2, 10.329, 6.881], [0.595, 6.396, 0.468], [3.994, 5.295, 9.533], [6.968, 4.68, 0.648], [10.526, 2.213, 9.831], [5.935, 7.269, 4.133], [4.149, 8.156, 5.528], [8.277, 0.761, 6.653], [10.874, 5.432, 8.092], [10.909, 5.68, 4.743]], "Ta": [[0.365, 1.076, 8.918], [3.004, 3.593, 9.288], [4.23, 6.318, 4.165], [0.661, 7.598, 10.451], [0.708, 4.374, 0.552], [9.692, 6.871, 8.367], [10.667, 3.939, 3.851], [9.277, 7.051, 4.803], [2.641, 9.817, 5.214]], "Ti": [[8.567, 3.938, 11.369], [2.073, 1.525, 3.89], [6.445, 6.437, 0.176], [3.327, 3.978, 6.227], [3.642, 7.099, 10.137], [6.766, 4.323, 4.934], [6.509, 11.196, 0.607], [10.487, 1.433, 0.152], [7.95, 2.19, 2.465]], "W": [[6.615, 0.891, 7.309], [1.004, 10.794, 0.981], [6.046, 8.478, 5.618], [10.584, 9.881, 8.08]]}}, "structure_relaxed_by_dft": {"cubic_cell_side_angstrom": 11.175, "positions_angstrom": {"La": [[1.417, 6.436, 6.77], [6.577, 9.165, 8.893], [9.285, 3.453, 7.126], [3.373, 10.949, 9.137], [0.817, 6.961, 3.187], [3.991, 8.845, 1.651], [5.667, 0.366, 4.02], [9.102, 8.518, 1.012], [6.212, 5.071, 8.067], [10.151, 0.671, 4.543], [4.473, 3.106, 1.368]], "O": [[11.007, 2.298, 0.878], [4.975, 4.777, 3.142], [10.134, 7.501, 6.459], [9.588, 10.83, 8.483], [10.211, 10.868, 1.224], [8.732, 3.561, 2.321], [4.298, 8.36, 8.969], [9.687, 7.587, 3.488], [7.548, 6.965, 1.338], [1.272, 0.67, 2.133], [6.098, 1.401, 1.262], [3.872, 2.235, 10.354], [2.087, 3.358, 1.919], [0.099, 7.977, 8.465], [4.682, 3.021, 7.908], [0.462, 0.246, 10.35], [6.445, 2.685, 3.45], [4.84, 6.914, 0.347], [7.507, 8.029, 5.145], [1.649, 3.928, 10.365], [1.344, 8.438, 5.221], [8.188, 0.644, 2.999], [7.847, 5.287, 4.274], [9.893, 9.966, 5.892], [2.556, 2.861, 4.912], [9.912, 4.344, 0.031], [0.752, 10.368, 7.785], [6.021, 7.34, 7.173], [1.446, 0.332, 4.634], [8.383, 1.873, 0.217], [2.055, 6.508, 9.084], [9.084, 2.731, 4.928], [8.503, 4.83, 9.038], [8.759, 8.46, 8.273], [6.945, 6.886, 9.704], [3.095, 6.907, 2.595], [11.1, 4.891, 2.46], [6.082, 9.95, 2.117], [0.134, 8.9, 0.046], [3.803, 9.891, 3.945], [0.121, 2.581, 3.685], [2.548, 4.212, 7.377], [3.765, 1.521, 2.936], [6.856, 3.54, 6.224], [8.251, 5.926, 6.884], [5.602, 0.331, 8.28], [7.292, 2.584, 8.513], [10.781, 1.62, 6.763], [1.368, 9.198, 2.291], [2.505, 7.984, 10.987], [9.93, 6.888, 10.273], [7.8, 9.956, 10.922], [5.144, 10.221, 10.735], [2.63, 10.529, 0.265], [4.787, 4.8, 5.6], [5.717, 9.844, 5.941], [4.88, 1.793, 5.847], [1.937, 1.769, 8.508], [2.18, 5.652, 4.663], [3.181, 10.359, 6.821], [0.87, 6.048, 0.536], [4.2, 5.07, 9.606], [6.86, 4.327, 0.024], [10.104, 2.176, 9.375], [5.446, 7.417, 3.839], [3.876, 7.405, 5.702], [7.378, 0.861, 6.209], [10.802, 5.317, 7.896], [10.379, 5.306, 5.019]], "Ta": [[0.185, 1.012, 8.427], [3.097, 3.495, 9.2], [3.936, 6.12, 4.069], [0.741, 7.321, 10.31], [0.592, 4.083, 0.802], [9.46, 6.533, 8.371], [9.963, 3.915, 3.725], [8.942, 6.805, 5.054], [2.411, 9.992, 5.206]], "Ti": [[8.48, 3.649, 10.5], [2.052, 1.978, 3.376], [6.537, 6.21, 0.16], [3.691, 3.369, 6.168], [3.693, 7.028, 9.945], [6.416, 4.162, 4.506], [6.43, 10.831, 0.609], [10.101, 1.119, 11.147], [7.714, 2.067, 2.097]], "W": [[6.233, 1.706, 7.264], [1.0, 10.467, 1.039], [5.66, 8.121, 5.599], [10.269, 9.431, 7.543]]}}, "run_times": ["melt and quench on the learned potential PET-MAD-S 1.6 (with VASP's single points, to correct its pressure), 6 runs (99 to 102 atoms): 10,199 to 24,884 s each on 4 vCPUs (AMD EPYC).", "r²SCAN+rVV10 relaxation in VASP, 6 runs (99 to 102 atoms): 2,415 to 6,664 s each on 16 vCPUs (AMD EPYC, Intel Xeon).", "r²SCAN response to a field in VASP, 4 runs (99 to 102 atoms): 2,622 to 5,428 s each on 16 vCPUs (AMD EPYC, Intel Xeon).", "r²SCAN+rVV10 force constants in VASP, 4 runs (99 to 102 atoms): 816 to 2,669 s each on 16 vCPUs (AMD EPYC, Intel Xeon).", "r²SCAN+rVV10 elastic constants in VASP, 6 runs (99 to 102 atoms): 1,166 to 5,712 s each on 16 vCPUs (AMD EPYC, Intel Xeon).", "HSE06 levels in VASP, 4 runs (99 to 102 atoms): 395 to 686 s each on 16 vCPUs (AMD EPYC).", "r²SCAN optical spectrum in VASP, 4 runs (99 to 102 atoms): 818 to 1,493 s each on 16 vCPUs (AMD EPYC, Intel Xeon).", "a step, with no result: 4,790 s on 16 vCPUs (Intel Xeon)."]}